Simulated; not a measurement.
{"formula": "V2O5", "space_group": "Cmcm", "property": "Seebeck coefficient against doping and temperature", "of": {"carriers": "electrons"}, "method": {"name": "Boltzmann equation at a constant relaxation time, on HSE06's bands with spin–orbit coupling, as our own script fitted them to its levels and r²SCAN's", "program": "The DFT code and BoltzTraP2 26.3.1", "known_error": "In our only tests with gaps over 1 eV in r²SCAN, on three oxides and TiCoSb, whose gaps reach 2.2 eV, it fell short of all 14 measured coefficients, typically by a third. Our checks add no k-points between the lines that a note describes, so a value can occasionally be off by several times what they show, above all where many bands cross near an edge, as in a supercell."}, "notes": ["Each mass is that of one parabolic band with as many electrons and the same conductivity or Seebeck coefficient.", "While one sign of carrier conducts, the coefficient depends on how the relaxation time changes with energy, and not on its length. The second set of values has scattering in proportion to the density of states, which in doped crystals missed measurements by more, nearly always falling short, and sometimes had the wrong sign.", "Doping only moves the Fermi level in the static crystal's bands, which is crude at 10²¹ per cm³. Phonon drag and polarons are left out, and whether the crystal can be so doped or so heated isn't calculated.", "The remaining notes are on the crystal's structure and ground state.", "In our tests on thirteen oxides of pentavalent V, the gap in r²SCAN was from 13% narrower than the measured one to 30% wider, and more often wider."], "caution": "Some of these results are doubtful; see the notes after them.", "structure": {"cell": {"a": 3.529, "b": 9.737, "c": 11.371}, "sites": [["V", "8f", 0, 0.2031, 0.1047], ["O", "4c", 0, 0.2706, 0.25], ["O", "8f", 0, 0.0433, 0.1197], ["O", "8f", 0, 0.2506, 0.5682]], "relaxed_in": "r²SCAN+rVV10", "starting_structure": "a calculated one from the Alexandria database"}, "values": {"net_doping_per_cm3": [1e+18, 1e+19, 1e+20, 1e+21], "seebeck_coefficient_microvolt_per_K": {"300 K": [-694, -496, -300, -120], "600 K": [-767, -569, -371, -177], "900 K": [-801, -602, -404, -206]}, "seebeck_coefficient_with_scattering_by_density_of_states_microvolt_per_K": {"300 K": [-641, -443, -250, -90], "600 K": [-734, -536, -340, -155], "900 K": [-782, -583, -385, -193]}, "seebeck_coefficient_by_axis_microvolt_per_K": {"a": {"300 K": [-700, -502, -307, -129], "600 K": [-778, -580, -382, -188], "900 K": [-810, -612, -413, -215]}, "b": {"300 K": [-634, -436, -238, -56], "600 K": [-699, -501, -303, -107], "900 K": [-734, -536, -337, null]}, "c": {"300 K": [null, null, null, null], "600 K": [null, null, null, null], "900 K": [null, null, null, null]}}, "conductivity_over_relaxation_time_1e18_per_ohm_m_s": {"300 K": [0.0076, 0.076, 0.75, 6.8], "600 K": [0.0062, 0.062, 0.62, 5.7], "900 K": [0.0053, 0.053, 0.53, 5.0]}, "conductivity_over_relaxation_time_by_axis_1e18_per_ohm_m_s": {"a": {"300 K": [0.015, 0.15, 1.5, 14], "600 K": [0.013, 0.13, 1.3, 13], "900 K": [0.012, 0.12, 1.2, 11]}, "b": {"300 K": [0.00089, 0.0088, 0.082, 0.45], "600 K": [0.00043, 0.0043, 0.041, 0.29], "900 K": [0.00027, 0.0027, 0.026, null]}, "c": {"300 K": [null, null, null, null], "600 K": [null, null, null, null], "900 K": [null, null, null, null]}}, "fermi_level_above_the_conduction_band_bottom_eV": {"300 K": [-0.15, -0.08, -0.02, 0.06], "600 K": [-0.35, -0.23, -0.11, 0.03], "900 K": [-0.57, -0.39, -0.21, -0.01]}, "conductivity_mass_in_electron_masses": {"300 K": [3.7, 3.7, 3.8, 4.2], "600 K": [4.5, 4.5, 4.6, 4.9], "900 K": [5.3, 5.3, 5.4, 5.7]}, "seebeck_mass_in_electron_masses": {"300 K": [4.7, 4.7, 4.7, 4.5], "600 K": [4.2, 4.2, 4.2, 3.9], "900 K": [3.6, 3.6, 3.6, 3.4]}, "highest_power_factor_over_relaxation_time_1e10_W_per_m_K2_s": {"300 K": 11, "600 K": 18, "900 K": 21}, "doping_at_that_power_factor_per_cm3": {"300 K": 6e+20, "600 K": 1e+21, "900 K": 1e+21}, "seebeck_coefficient_at_that_power_factor_microvolt_per_K": {"300 K": -160, "600 K": -177, "900 K": -206}, "gap_of_these_bands_eV": 3.7}, "ground_state": {"method": "r²SCAN+rVV10", "program": "dft", "energy_above_hull_meV_per_atom": 58, "magnetic_order": "none"}, "notes_on_the_results": {"notes": ["The bands are r²SCAN's, corrected by a fit to HSE06's own levels at 41 k-points. Near the edges the fit misses a point that is left out of it by about 8 meV, on average.", "The bands have a gap of 3.70 eV, against a gap of 2.49 eV in r²SCAN with spin–orbit coupling.", "Within 0.3 eV of their bottom, the conduction bands have minima at the zone-boundary point k = (0, 1, 0) (one valley) and at the zone-boundary point k = (0, 1, 0.5) (one valley, 0.07 eV higher). Here k is in the reciprocal axes of the conventional cell. Valleys with a barrier of under 15 meV between them count as one. Where two bands cross, the interpolation can make the crossing look like a valley.", "The sums count the calculated bands' states within 1.2 eV of the band edges, with BoltzTraP2's limit on the Fermi function's argument (fd._FD_XMAX) set to 60. For the second set, our script finds the mean squared velocity at each energy in bins of 0.005 meV, on up to eight randomly shifted k-meshes.", "BoltzTraP2 interpolated the bands from 936 k-points that symmetry leaves distinct, and misses further points near the edges by about 1 meV. The crystal's lattice planes lie up to 11.4 Å apart, so each k-point near a band edge was put on a line of 16 across the zone, at right angles to those planes. As a check, the sums were repeated with lines of half as many, and with a Fourier series that is smoother from one line to the next, each time with other random shifts. That changes the given tables of Seebeck coefficients and conductivities by 3% or less, with a coefficient's size taken as at least 86 μV/K and at most 500. Any that it changes by over 5%, or doesn't give, is null, as is an axis's coefficient wherever its conductivity is. So is any mass or power factor that rests on one, or itself changes by over 10%, or whose best doping isn't settled. The values along an axis are null wherever it conducts under 2% as well as the best, since the fit's errors of a few meV can exceed the bands' own dispersion along it.", "The values without an axis are for grains of all orientations side by side. It can conduct under 5% as well along b as it does at best, so the coefficient there is of little use.", "The highest power factor is sought among the dopings of 10¹⁷ to 10²¹ per cm³ that give the coefficient the carriers' own sign, and leave the Fermi level within 0.5 eV of the gap. At 600 and 900 K it is still rising at one of those limits.", "The remaining notes are on the crystal's structure and ground state.", "The crystal lies 58 meV per atom above another structure of this formula, one from our own calculations in space group P4/n.", "Another structure of this formula, a measured one (COD 2020756) in space group Pmmn, lies 44 meV per atom below the crystal."]}, "run_times": {"this_property": ["r²SCAN single point, 2 runs (14 atoms): 4 s (48 k-points) and 14 s (192 k-points) on 4 vCPUs (AMD EPYC).", "r²SCAN single point with band energies, 4 runs (14 atoms, 48 k-points): from 6 s (bands at 10 k-points) to 15 s (bands at 77 k-points) on 4 vCPUs (AMD EPYC), summing to 40 s.", "r²SCAN+SOC single point with band energies, 5 runs (14 atoms, 48 k-points): from 10 s (bands at 7 k-points) to 25 s (bands at 97 k-points) on 16 vCPUs (AMD EPYC), summing to 90 s.", "Gaussian-process model of a hybrid's correction to the bands, 3 runs: 2 s each on 4 vCPUs (AMD EPYC), summing to 6 s.", "HSE06+SOC single point with band energies, 2 runs (14 atoms, 24 k-points, light settings): 68 s (bands at 12 k-points) and 84 s (bands at 18 k-points) on 16 vCPUs (AMD EPYC).", "r²SCAN+SOC single point with band energies, 6 runs (14 atoms, 48 k-points): from 55 s (bands at 124 k-points) to 86 s (bands at 123 k-points) on 16 vCPUs (Intel Xeon), summing to 6.7 min.", "BoltzTraP2, band interpolation and Boltzmann transport, 3 runs (14 atoms, 13 bands): from 29 s (520 irreducible k-points) to 43 s (936 irreducible k-points) on 4 vCPUs (Intel Xeon), summing to 1.9 min.", "BoltzTraP2, band interpolation and search for valleys (14 atoms, 13 bands, 199 irreducible k-points): 3 s on 4 vCPUs (Intel Xeon).", "Together these used 3.1 vCPU-hours."]}}